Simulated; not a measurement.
{"formula": "CuMg2GaS4", "space_group": "I-42m", "property": "band gap", "method": {"name": "HSE06, without phonons or spin–orbit coupling, but for the values that name the coupling", "program": "dft", "known_error": "In our tests on 80 compounds of Cu or Ag, HSE06 missed the measured gap by 0.35 eV on average, and was usually too narrow."}, "values": {"band_gap_eV": 2.96, "gap_type": "direct", "valence_top_at": "Γ", "conduction_bottom_at": "Γ", "least_direct_gap_eV": 2.96, "band_gap_with_spin_orbit_eV": 2.94}, "structure": {"cell": {"a": 5.492, "c": 10.922}, "sites": [["Cu", "2a", 0, 0, 0], ["Mg", "4d", 0, 0.5, 0.25], ["Ga", "2b", 0, 0, 0.5], ["S", "8i", 0.2464, 0.2464, 0.384]], "relaxed_in": "r²SCAN", "starting_structure": "a calculated one, made by putting other elements into a structure from the Materials Project or the Crystallography Open Database and relaxing it with the learned potential PET-OMat"}, "ground_state": {"method": "r²SCAN", "program": "dft", "energy_above_hull_meV_per_atom": 38, "band_gap_eV": 2.06, "magnetic_order": "none"}, "notes_on_the_results": {"notes": ["The gap with spin–orbit coupling is HSE06's, less the 0.02 eV that the coupling takes from the gap in r²SCAN on this structure."]}, "run_times": {"this_property": ["HSE06 single point with band energies (8 atoms, 75 k-points, bands at 2 k-points): 25 s on 16 vCPUs (AMD EPYC).", "r²SCAN+SOC single point with band energies (8 atoms, 75 k-points, with a search for the band edges): 26 s on 16 vCPUs (AMD EPYC).", "Together these used 14 vCPU-minutes.", "Of these, the runs added for a study of the band edges with spin–orbit coupling used 6.9 vCPU-minutes."]}}